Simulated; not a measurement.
{"formula": "C15H11NS", "space_group": "Cmc2_1", "property": "effective masses", "method": {"name": "r²SCAN+rVV10 without spin–orbit coupling or phonons, as the bare bands' conductivity masses, averaged over each edge's carriers at 300 K", "program": "The DFT code and BoltzTraP2 26.3.1", "known_error": "We have no test on crystals of molecules, whose masses depend strongly on the functional, and whose real carriers often hop as small polarons."}, "notes": ["A carrier's mass is the harmonic mean over directions.", "The distance to the next band is the least at one k-point, among the states within 0.1 eV of the edge.", "A density-of-states mass gives the effective density of states at 300 K, and can lie under the conductivity mass where a band isn't parabolic.", "Coordinates of k are in the reciprocal axes of the conventional cell.", "The remaining notes are on the crystal's structure and ground state.", "In a crystal of molecules, the gap in r²SCAN+rVV10 was typically 35 to 45% narrower than by G₀W₀ in our tests."], "values": {"electron_mass_mₑ": 2.7, "electron_masses_by_direction_mₑ": {"along a": 2.2, "along b": 2.4, "along c": 4.1}, "electron_density_of_states_mass_mₑ": 2.3, "effective_density_of_conduction_states_at_300_K_per_cm3": 8.8e+19, "conduction_bottom_at": "zone-boundary point k = (1, 0, 0)", "distance_to_the_next_conduction_band_eV": 0.13, "hole_mass_mₑ": 2.1, "hole_masses_by_direction_mₑ": {"along b": 1.6, "along c": 1.8, "along a": 5.2}, "hole_density_of_states_mass_mₑ": 2.1, "effective_density_of_valence_states_at_300_K_per_cm3": 7.6e+19, "valence_top_at": "zone-boundary point k = (1, 0, 0)", "distance_to_the_next_valence_band_eV": 0.36}, "structure": {"cell": {"a": 14.487, "b": 10.487, "c": 7.268}, "sites": [["C", "4a", 0, 0.0337, -0.0014], ["C", "4a", 0, 0.0814, 0.5], ["C", "4a", 0, 0.1719, 0.9932], ["C", "8b", 0.085, 0.2762, 0.5036], ["C", "8b", 0.0931, 0.3983, 0.4275], ["C", "8b", 0.1611, 0.2201, 0.588], ["C", "8b", 0.1776, 0.4616, 0.4342], ["C", "8b", 0.2459, 0.2823, 0.5896], ["C", "8b", 0.2543, 0.4026, 0.5114], ["H", "4a", 0, 0.2142, 0.1306], ["H", "8b", 0.0606, 0.208, 0.9199], ["H", "8b", 0.1535, 0.127, 0.6506], ["H", "8b", 0.1832, 0.4438, 0.8748], ["H", "8b", 0.1797, 0.0488, 0.0106], ["H", "8b", 0.1954, 0.2637, 0.1539], ["N", "4a", 0, 0.2097, 0.4912], ["S", "4a", 0, 0.4692, 0.3111]], "relaxed_in": "r²SCAN+rVV10", "starting_structure": "a measured one from the Crystallography Open Database"}, "ground_state": {"method": "r²SCAN+rVV10", "program": "dft", "energy_above_hull_meV_per_atom": 261, "magnetic_order": "none"}, "run_times": {"this_property": ["r²SCAN+rVV10 single point with band energies, 5 runs (56 atoms, 24 k-points): from 17 s (bands at 24 k-points) to 84 s (bands at 320 k-points) on 16 vCPUs (AMD EPYC), summing to 4.1 min.", "BoltzTraP2, band interpolation and Boltzmann transport (56 atoms, 6 bands, 182 irreducible k-points): 3 s on 4 vCPUs (Intel Xeon).", "Together these used 66 vCPU-minutes."]}}